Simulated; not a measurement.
{"formula": "KPt4B4", "space_group": "I4/m", "property": "electric field gradients and quadrupole couplings", "method": {"name": "r²SCAN", "program": "dft", "known_error": "These runs use's own PAW data, which differ from the ground state's."}, "notes": ["The gradients are for atoms at rest. Vzz is the tensor's principal value of largest size. A coupling is the size of eQVzz/h, for the isotope's tabulated quadrupole moment Q (Stone, IAEA, INDC(NDS)-0833, 2021).", "Spin–orbit coupling is left out, which can move the gradients at and beside Pt. In our tests it moved some heavy elements' by next to nothing, and Bi's in Bi₂Se₃ by over half.", "We haven't compared a gradient at Pt with measurement, so the known error doesn't cover it."], "caution": "Some of these results are doubtful; see the notes after them.", "structure": {"cell": {"a": 8.53, "c": 3.416}, "sites": [["K", "2a", 0, 0, 0], ["Pt", "8h", 0.1678, 0.42, 0], ["B", "8h", 0.2269, 0.6813, 0]], "relaxed_in": "r²SCAN", "starting_structure": "a calculated one from the Alexandria database"}, "values": {"sites": {"K": {"Vzz_1e21_V_per_m2": 1.5, "asymmetry": 0.0, "isotope": "39K", "quadrupole_coupling_size_MHz": 2.19, "highest_NQR_line_MHz": 1.09}, "Pt": {"Vzz_1e21_V_per_m2": -14.6, "asymmetry": 0.04, "Vzz_axis": "at right angles to c (towards a neighbouring B)"}, "B": {"Vzz_1e21_V_per_m2": 1.07, "asymmetry": 0.99, "isotope": "11B", "quadrupole_coupling_size_MHz": 1.05, "highest_NQR_line_MHz": 0.604}}}, "ground_state": {"method": "r²SCAN", "program": "dft", "energy_above_hull_meV_per_atom": 83, "magnetic_order": "none"}, "notes_on_the_results": {"notes": ["Among the atoms of Pt, Vzz lies along 2 different directions.", "By Löwdin's projections in the DFT code, Pt's d orbitals hold 8.77 electrons, and dxy + dx²−y² − (dxz + dyz)/2 − dz² is +0.11, with z along the axis of Vzz. These counts move charge from anions to cations, so they compare only between sites with like neighbours, and to about 0.03 electron. A positive imbalance makes Vzz more positive, but uneven p orbitals, which aren't counted, often outweigh it.", "The gradient at Pt is what is left of large parts that cancel.", "At K and B, a coarser mesh of k-points may change the gradient by up to a quarter, or by 0.04 × 10²¹ V/m² where it is small.", "Where the asymmetry is near 1, Vzz's sign and axis say little."]}, "run_times": {"this_property": ["r²SCAN single point with electric field gradients (9 atoms, 3,993 k-points): 44 s on 4 vCPUs (Intel Xeon).", "r²SCAN single point with electric field gradients on a coarser k-mesh as a check (9 atoms, 1,536 k-points): 39 s on 4 vCPUs (Intel Xeon).", "r²SCAN single point (9 atoms, 640 k-points): 21 s on 4 vCPUs (Intel Xeon).", "Together these used 6.9 vCPU-minutes."]}}